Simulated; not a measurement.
{"subject": "A step of wet etching: the Si–Si bond of SiH₂(OH)–SiH₃, attacked in water by water, helped by H₃PO₄, with 3 further water molecules", "context": "The cluster is a free molecule that stands for one site of silicon, with no lattice to hold it. The etchant is met in hot phosphoric acid. Clusters and etchants are crossed systematically, so this needn't be a workable etch, and one step's rate isn't a film's etch rate.", "cluster_smiles": "O[SiH2:1][SiH3:2]", "etchant_smiles": "[OH2:3].OP(O)(O)=O", "numbered_atoms": "1 is the centre, 2 leaves it, and 3 or an atom like it attacks. Protons on N, O, S and halogens are free to move, so the names are of the starting forms.", "total_charge": 0, "method": {"search": "A learned potential (OrbMol-v2), with a correction for the solvent that we fitted to DFT, searched at random for the complexes, intermediates and saddles, with protons passing directly or by way of the other molecules. It kept only paths on which the named etchant breaks the named bond, though a water may bind the centre too, and which leave the cluster's other bonds whole. So an attack by another of the molecules, on another bond or on a capping group may be faster. Most of that search ran on a quicker network that we taught to copy the potential, which then refined the lowest. All structures are closed shells, so no path by way of radicals, or of the solid's own electrons and holes, was searched.", "structures_and_vibrations": "B3LYP-D4 in PySCF, in a C-PCM continuum of water with SMD's radii (but at least 2 Å for metals), then converged the lowest candidates, followed each saddle downhill to both its ends by relaxations in short steps, and gave the vibrations, by differences of its forces. Its basis is def2-SVP on H to F, and def2-TZVP on heavier atoms without the main groups' f functions, with diffuse functions on N, chalcogens and halogens. Every structure, vibration and energy here is from DFT or beyond. ", "energies": "Final energies are single points by PySCF, in the def2-TZVPD basis with density fitting, in SMD's continuum of water at 25 °C, with SMD18's radii for Br and I and at least 2 Å for each metal. Elements past Kr have def2's scalar-relativistic core potentials, and there is no other relativity, no spin–orbit coupling and no counterpoise correction. The second continuum is C-PCM, with 1.2 times the van der Waals radii (1.32 Å for H, and at least 2.4 Å for metals) and no surface tensions. The values in a vacuum are on the same structures. There most ions with two or more negative charges don't bind their last electrons, which only the basis holds in. CCSD(T) is a composite estimate of its basis limit in a vacuum, with ωB97M-V's solvation energy added: Hartree–Fock in quadruple zeta, MP2's correlation extrapolated from triple and quadruple zeta (both by PySCF), and Psi4's DLPNO-CCSD(T) less its local MP2 in triple zeta, with its normal cut-offs, but for a tight one on pairs and looser ones on triples. The bases are jun-cc-pV(n+d)Z for H, B to F and Al to Cl, cc-pwCVnZ for the d block, and aug-cc-pwCVnZ less its highest diffuse shell for the heavier p block, with core potentials from Cu on. The d block's outer cores and the heavier p block's d shells are correlated, and other cores are frozen. On 14 small reactions of ours, the local approximation was 0.014 eV (0.6% of their mean size) from canonical CCSD(T) on average, and at most 0.04 eV (3%), and bound every complex a little too weakly.", "charges_and_bond_orders": "Charges, Wiberg's bond orders (both in intrinsic atomic orbitals) and frontier levels are ωB97M-V's in SMD. Atoms are numbered by their lines in that point's own structure, and angles are in degrees.", "free_energies": "A free energy adds to each method's energy the zero-point and thermal terms of a rigid rotor and harmonic oscillator, with Grimme's free-rotor entropy for soft modes, at 1 mol/L. Each state is the lowest arrangement that was found for it, with no symmetry number or entropy of conformers, so values are for one bond. Changes of conformer and of hydrogen bonds, the moves of protons away from an intermediate's centre or within the reactants' and products' complexes, and a metal's uptake of water are all taken to be fast.", "barriers_and_rates": "The barrier is the largest rise in free energy along the path, from the separate reactants, their complex, or any intermediate that is reached before that rise's top. B3LYP-D4, with estimated thermal terms, judges which minima off the path are so reached. But where such a minimum seemed deep enough to raise the barrier, and its way in lay within about 30 kJ/mol of that top, ωB97M-V at 25 °C settles it for all methods. Every method's barrier is along the path that is lowest by ωB97M-V, which needn't be its own lowest. Rates are Eyring's, with no tunnelling or recrossing. The continuum is that of pure water at 25 °C at every temperature, which is a rough stand-in for a hot or concentrated bath, and its own entropy is counted in the energy. Bringing molecules together costs a gas's entropy here, so a barrier from the separate reactants probably grows too fast with temperature, by roughly 15 kJ/mol in 100 K, and these rates give no reliable activation energy."}, "known_errors": "These calculations missed their check against measurements, in every method. On 31 measured rates of molecules in water, ωB97M-V's barriers are 13 kJ/mol (17%) off on average, which is over a hundredfold in rate. It orders 49 of 53 clearly different pairs of molecules' rates rightly, but its differences are about as far off as the measured ones are large. Against 19 etch rates of Si, Ge and their compounds, each taken as one site's barrier, it's 27 kJ/mol (30%) off, and orders only 16 of 21 clear pairs rightly, so it doesn't predict selectivities. Its 22 activation energies are 30 kJ/mol (51%) too low on average. No molecule tested an oxidation, fluoride's attack on Si, or any bond of Si or Ge but Si–O, and nothing tested HfO₂, ZrO₂, a low-k film or any III–V compound but AlN. For Si–Si and Si–H bonds, ωB97M-V's barriers are 4 kJ/mol (5%) off on average against five etch rates of silicon, in baths with no oxidant. Water's own path also runs in such a bath, so a barrier above water's doesn't mean that this etchant slows the step. In our own tests, three new searches in place of the one, with an earlier and less thorough way of following them up, moved 102 barriers by 4 kJ/mol (6%) on average, 13 of them by over 10, and by at most 26. Converging and vibrating the structures again in a triple-zeta basis on every atom moved 21 smaller cases' barriers by 1.2 kJ/mol (1.4%) on average, and by at most 4. The forces leave out the grid's response. Adding it, on a finer grid, moved 34 structures' free energies by 0.3 kJ/mol on average (0.4% of a typical barrier), and by at most 3.", "separate_reactants": {"about": "The zero of every level is the cluster alone at 1 mol/L, and the etchant together with its waters at 1 mol/L, each in the continuum.", "cluster": {"centre": "Si2", "centre's_charge": 0.87, "centre's_neighbours": [{"atoms": "Si2–Si3", "group": "SiH₃, which leaves", "length_ang": 2.346, "bond_order": 0.99, "charge": 0.37}, {"atoms": "Si2–O1", "group": "OH", "length_ang": 1.669, "bond_order": 0.75, "charge": -0.92, "hydrogen_bonds_accepted": 0, "angle_from_the_leaving_atom": 106}, {"atoms": "Si2–H5", "group": "H", "length_ang": 1.489, "bond_order": 0.91, "charge": -0.18, "angle_from_the_leaving_atom": 111}, {"atoms": "Si2–H6", "group": "H", "length_ang": 1.489, "bond_order": 0.9, "charge": -0.18, "angle_from_the_leaving_atom": 111}], "highest_filled_eV": -10.13, "lowest_empty_eV": 0.879}, "etchant_with_its_waters": {"molecules": "H₃PO₄ + 4 H₂O", "highest_filled_eV": -11.133}}, "mechanism": "direct: no adduct of the new group was found to lie on the path", "lowest_path_found": [{"point": "the reactants' complex", "molecules": "H₃PO₄ + Si₂H₆O + 4 H₂O", "free_energy_at_25_C_kJ_per_mol": {"ωB97M-V": 17.8, "PBE0-D3(BJ)": 9.5, "r²SCAN-D4": 9.7, "LC-ωPBE-D3(BJ)": 15.9, "ωB97M-V in C-PCM": 17.9}, "energy_without_thermal_terms_by_ωB97M-V_kJ_per_mol": -38.8, "centre": "Si2", "centre's_charge": 0.86, "centre's_neighbours": [{"atoms": "Si2–Si3", "group": "SiH₃, which leaves", "length_ang": 2.353, "bond_order": 0.97, "charge": 0.34}, {"atoms": "Si2–O1", "group": "OH", "length_ang": 1.665, "bond_order": 0.75, "charge": -0.9, "hydrogen_bonds_accepted": 1, "angle_from_the_leaving_atom": 112}, {"atoms": "Si2–H14", "group": "H", "length_ang": 1.489, "bond_order": 0.91, "charge": -0.17, "angle_from_the_leaving_atom": 109}, {"atoms": "Si2–H15", "group": "H", "length_ang": 1.485, "bond_order": 0.93, "charge": -0.16, "angle_from_the_leaving_atom": 111}]}, {"point": "saddle 1", "what": "Between the two ends of its descents, Si2–O10 forms, Si2–Si3 breaks, H13 moves from O1 to Si3, H24 moves from O10 to O9 and H27 moves from O11 to O1.", "unstable_mode_per_cm": "114i", "that_mode_mostly_changes": ["Si2–Si3"], "free_energy_at_25_C_kJ_per_mol": {"ωB97M-V": 114.4, "PBE0-D3(BJ)": 110.4, "r²SCAN-D4": 110.7, "LC-ωPBE-D3(BJ)": 129.0, "ωB97M-V in C-PCM": 118.5}, "energy_without_thermal_terms_by_ωB97M-V_kJ_per_mol": 56.3, "centre": "Si2", "centre's_charge": 1.26, "centre's_neighbours": [{"atoms": "Si2–Si3", "group": "SiH₃, which leaves", "length_ang": 3.091, "bond_order": 0.32, "charge": -0.21}, {"atoms": "Si2–O1", "group": "OH", "length_ang": 1.686, "bond_order": 0.66, "charge": -0.86, "hydrogen_bonds_accepted": 1, "angle_from_the_leaving_atom": 83}, {"atoms": "Si2–O10", "group": "OH", "length_ang": 1.695, "bond_order": 0.65, "charge": -0.87, "hydrogen_bonds_accepted": 1, "angle_from_the_leaving_atom": 178}, {"atoms": "Si2–H14", "group": "H", "length_ang": 1.471, "bond_order": 0.88, "charge": -0.19, "angle_from_the_leaving_atom": 78}, {"atoms": "Si2–H15", "group": "H", "length_ang": 1.475, "bond_order": 0.87, "charge": -0.2, "angle_from_the_leaving_atom": 76}], "other_changing_bonds": [{"atoms": "O1–H27", "length_ang": 1.533, "bond_order": 0.17}, {"atoms": "O9–H24", "length_ang": 1.034, "bond_order": 0.64}, {"atoms": "O10–H24", "length_ang": 1.512, "bond_order": 0.19}, {"atoms": "O11–H27", "length_ang": 1.025, "bond_order": 0.65}]}, {"point": "the products' complex", "molecules": "H₃PO₄ + SiH₄O₂ + SiH₄ + 3 H₂O", "free_energy_at_25_C_kJ_per_mol": {"ωB97M-V": -81.5, "PBE0-D3(BJ)": -66.9, "r²SCAN-D4": -79.8, "LC-ωPBE-D3(BJ)": -71.3, "ωB97M-V in C-PCM": -83.7}, "energy_without_thermal_terms_by_ωB97M-V_kJ_per_mol": -132.9, "centre": "Si2", "centre's_charge": 1.37, "centre's_neighbours": [{"atoms": "Si2–Si3", "group": "SiH₄, which leaves", "length_ang": 4.529, "bond_order": 0, "charge": 0.57}, {"atoms": "Si2–O1", "group": "OH", "length_ang": 1.657, "bond_order": 0.74, "charge": -0.89, "hydrogen_bonds_accepted": 1}, {"atoms": "Si2–O10", "group": "OH", "length_ang": 1.648, "bond_order": 0.76, "charge": -0.9, "hydrogen_bonds_accepted": 1}, {"atoms": "Si2–H14", "group": "H", "length_ang": 1.473, "bond_order": 0.9, "charge": -0.18}, {"atoms": "Si2–H15", "group": "H", "length_ang": 1.481, "bond_order": 0.88, "charge": -0.2}]}], "barrier": {"at_25_C_kJ_per_mol": {"ωB97M-V": 114.4, "PBE0-D3(BJ)": 110.4, "r²SCAN-D4": 110.7, "LC-ωPBE-D3(BJ)": 129.0, "ωB97M-V in C-PCM": 118.5}, "range_over_the_methods_kJ_per_mol": 18.6, "that_range_as_percent_of_ωB97M-V's_barrier": 16, "by_ωB97M-V_it_runs": "from the separate reactants to saddle 1", "its_parts_by_ωB97M-V_kJ_per_mol": {"energy_in_a_vacuum": 118.7, "the_continuum": -62.4, "zero_point_energy": 4.8, "thermal_enthalpy": -3.0, "minus_T_times_entropy": 56.3}, "the_same_rise_by_the_structures'_B3LYP-D4_kJ_per_mol": 120.8}, "rates": [{"celsius": 25, "barrier_by_ωB97M-V_kJ_per_mol": 114.4, "log10_of_the_rate_per_second_with_1_mol_per_L_of_etchant": {"ωB97M-V": -7.2, "PBE0-D3(BJ)": -6.6, "r²SCAN-D4": -6.6, "LC-ωPBE-D3(BJ)": -9.8, "ωB97M-V in C-PCM": -8.0}, "log10_of_the_dilute_rate_constant_from_the_separate_reactants_by_ωB97M-V_L_per_mol_s": -7.2}, {"celsius": 80, "barrier_by_ωB97M-V_kJ_per_mol": 125.3, "log10_of_the_rate_per_second_with_1_mol_per_L_of_etchant": {"ωB97M-V": -5.7, "PBE0-D3(BJ)": -5.1, "r²SCAN-D4": -5.1, "LC-ωPBE-D3(BJ)": -7.8, "ωB97M-V in C-PCM": -6.3}}, {"celsius": 160, "barrier_by_ωB97M-V_kJ_per_mol": 141.3, "log10_of_the_rate_per_second_with_1_mol_per_L_of_etchant": {"ωB97M-V": -4.1, "PBE0-D3(BJ)": -3.6, "r²SCAN-D4": -3.6, "LC-ωPBE-D3(BJ)": -5.8, "ωB97M-V in C-PCM": -4.6}}], "another_path": {"mechanism": "associative: the centre takes a new group, and the bond breaks afterwards", "points": ["the reactants' complex", {"point": "saddle 2", "what": "Between the two ends of its descents, Si2–O10 forms and H28 moves from O10 to O11.", "unstable_mode_per_cm": "294i", "that_mode_mostly_changes": ["O10–H28", "O11–H28"], "free_energy_at_25_C_kJ_per_mol": {"ωB97M-V": 93.0, "PBE0-D3(BJ)": 83.3, "r²SCAN-D4": 77.6, "LC-ωPBE-D3(BJ)": 92.4, "ωB97M-V in C-PCM": 97.7}, "energy_without_thermal_terms_by_ωB97M-V_kJ_per_mol": 35.7, "note": "By ωB97M-V, with the thermal terms, it lies under a neighbouring minimum, and so is no barrier from that side.", "centre": "Si2", "centre's_charge": 0.94, "centre's_neighbours": [{"atoms": "Si2–Si3", "group": "SiH₃, which leaves", "length_ang": 2.434, "bond_order": 0.86, "charge": 0.22}, {"atoms": "Si2–O1", "group": "OH", "length_ang": 1.726, "bond_order": 0.64, "charge": -0.83, "hydrogen_bonds_accepted": 2, "angle_from_the_leaving_atom": 97}, {"atoms": "Si2–O10", "group": "OH", "length_ang": 1.971, "bond_order": 0.34, "charge": -0.78, "hydrogen_bonds_accepted": 2, "angle_from_the_leaving_atom": 179}, {"atoms": "Si2–H14", "group": "H", "length_ang": 1.491, "bond_order": 0.87, "charge": -0.2, "angle_from_the_leaving_atom": 94}, {"atoms": "Si2–H15", "group": "H", "length_ang": 1.491, "bond_order": 0.87, "charge": -0.2, "angle_from_the_leaving_atom": 94}], "other_changing_bonds": [{"atoms": "O10–H28", "length_ang": 1.33, "bond_order": 0.33}, {"atoms": "O11–H28", "length_ang": 1.122, "bond_order": 0.51}], "other_imaginary_modes_counted_as_real_per_cm": ["55i"]}, {"point": "intermediate 1", "what": "an adduct", "molecules": "H₃PO₄ + Si₂H₇O₂⁻ + H₃O⁺ + 2 H₂O", "free_energy_at_25_C_kJ_per_mol": {"ωB97M-V": 94.8, "PBE0-D3(BJ)": 85.0, "r²SCAN-D4": 79.6, "LC-ωPBE-D3(BJ)": 95.0, "ωB97M-V in C-PCM": 100.1}, "energy_without_thermal_terms_by_ωB97M-V_kJ_per_mol": 34.9, "centre": "Si2", "centre's_charge": 0.95, "centre's_neighbours": [{"atoms": "Si2–Si3", "group": "SiH₃, which leaves", "length_ang": 2.446, "bond_order": 0.85, "charge": 0.2}, {"atoms": "Si2–O1", "group": "OH", "length_ang": 1.731, "bond_order": 0.62, "charge": -0.83, "hydrogen_bonds_accepted": 2, "angle_from_the_leaving_atom": 96}, {"atoms": "Si2–O10", "group": "OH", "length_ang": 1.921, "bond_order": 0.38, "charge": -0.8, "hydrogen_bonds_accepted": 2, "angle_from_the_leaving_atom": 179}, {"atoms": "Si2–H14", "group": "H", "length_ang": 1.494, "bond_order": 0.87, "charge": -0.21, "angle_from_the_leaving_atom": 92}, {"atoms": "Si2–H15", "group": "H", "length_ang": 1.494, "bond_order": 0.87, "charge": -0.2, "angle_from_the_leaving_atom": 93}]}, {"point": "saddle 3", "what": "Between the two ends of its descents, Si2–Si3 breaks, H13 moves from O1 to Si3 and H22 moves from O7 to O1.", "unstable_mode_per_cm": "85i", "that_mode_mostly_changes": ["Si2–Si3", "Si3–H13"], "free_energy_at_25_C_kJ_per_mol": {"ωB97M-V": 120.5, "PBE0-D3(BJ)": 118.8, "r²SCAN-D4": 116.2, "LC-ωPBE-D3(BJ)": 136.2, "ωB97M-V in C-PCM": 131.3}, "energy_without_thermal_terms_by_ωB97M-V_kJ_per_mol": 65.5, "centre": "Si2", "centre's_charge": 1.3, "centre's_neighbours": [{"atoms": "Si2–Si3", "group": "SiH₃, which leaves", "length_ang": 3.276, "bond_order": 0.22, "charge": -0.24}, {"atoms": "Si2–O1", "group": "OH", "length_ang": 1.677, "bond_order": 0.68, "charge": -0.86, "hydrogen_bonds_accepted": 2, "angle_from_the_leaving_atom": 76}, {"atoms": "Si2–O10", "group": "OH", "length_ang": 1.705, "bond_order": 0.64, "charge": -0.84, "hydrogen_bonds_accepted": 2, "angle_from_the_leaving_atom": 172}, {"atoms": "Si2–H14", "group": "H", "length_ang": 1.473, "bond_order": 0.88, "charge": -0.18, "angle_from_the_leaving_atom": 78}, {"atoms": "Si2–H15", "group": "H", "length_ang": 1.473, "bond_order": 0.88, "charge": -0.18, "angle_from_the_leaving_atom": 77}], "other_changing_bonds": [{"atoms": "Si3–H13", "length_ang": 2.462, "bond_order": 0.1}], "other_imaginary_modes_counted_as_real_per_cm": ["58i"]}, "the products' complex"], "barrier_at_25_C_kJ_per_mol": {"ωB97M-V": 120.5, "PBE0-D3(BJ)": 118.8, "r²SCAN-D4": 116.2, "LC-ωPBE-D3(BJ)": 136.2, "ωB97M-V in C-PCM": 131.3}}, "net_reaction": {"about": "That bond's reaction with the neutral reagent, between separate molecules in the continuum with no explicit water, each at 1 mol/L but for water, which is pure. Against eight measured equilibria, ωB97M-V's net reactions are 28 kJ/mol (109%) too favourable for the four in which HF replaces a borate's OH, and 6 (47%) off on average for the rest.", "smiles": "O + O[SiH2][SiH3] >> O[SiH2]O + [SiH4]", "free_energy_at_25_C_kJ_per_mol": {"ωB97M-V": -119.4, "PBE0-D3(BJ)": -98.7, "r²SCAN-D4": -112.8, "LC-ωPBE-D3(BJ)": -105.2, "CCSD(T)": -114.3, "ωB97M-V in C-PCM": -123.4}, "energy_without_thermal_terms_by_ωB97M-V_kJ_per_mol": -106.0}, "other_saddles_or_held_points": {"about": "These are the structures' own B3LYP-D4 energies, with no thermal terms, above the reactants' complex. None is on the paths above.", "list": [{"between": ["an adduct", "an adduct"], "is_a_saddle": true, "energy_kJ_per_mol": 74.2, "changing_bonds_ang": ["O–Si 1.95", "Si–O 1.94", "O–H 1.17", "O–H 1.62", "O–H 1.25"]}, {"between": ["the reactants' complex", "an adduct"], "is_a_saddle": false, "energy_kJ_per_mol": 83.5, "changing_bonds_ang": ["Si–O 3.37"]}, {"between": ["the products' complex", "an intermediate with the bond broken and a new group on the centre"], "is_a_saddle": true, "energy_kJ_per_mol": 89.5, "changing_bonds_ang": ["O–H 1.50", "O–H 1.12", "Si–H 1.99", "O–H 1.04"]}, {"between": ["intermediate 1", "an intermediate with the bond broken and a new group on the centre"], "is_a_saddle": true, "energy_kJ_per_mol": 124.9, "changing_bonds_ang": ["Si–Si 3.28"]}]}, "starts_in_the_search": 8289, "series": ["Si–SiH₃, with H or OH on the centre, in which what changes is the number of OH groups on the centre", "MH₂(OH)–M′H₃, in which what changes is the elements M and M′", "SiH₂(OH) bound to a larger piece of Si or SiGe, in which what changes is the group that leaves", "SiH₂(OH) bound to a substituted Si, in which what changes is the group that leaves", "SiH₂(OH) bound to a dopant, in which what changes is the group that leaves", "SiH₂(OH)–SiH₃ with each etchant"], "structures_ang": {"the separate cluster": ["O 1.200 1.192 0.939", "Si -0.329 0.684 0.506", "Si -0.036 -1.177 -0.893", "H 1.281 1.957 1.530", "H -1.120 0.325 1.715", "H -1.060 1.772 -0.199", "H 0.677 -2.265 -0.173", "H -1.366 -1.682 -1.326", "H 0.752 -0.807 -2.098"], "the reactants' complex": ["O 0.169 -1.990 -0.009", "Si 1.409 -2.580 0.933", "Si 2.465 -0.872 2.160", "O -2.283 -1.284 0.880", "O -0.596 2.870 -1.109", "P -0.616 1.533 -0.318", "O -0.410 1.997 1.163", "O -2.085 0.977 -0.454", "O 0.404 0.534 -0.776", "O -1.434 0.393 2.900", "O -0.134 2.751 -3.612", "O 1.109 0.359 -3.412", "H 0.274 -1.059 -0.356", "H 2.415 -3.276 0.084", "H 0.804 -3.587 1.840", "H 3.566 -1.463 2.969", "H 3.046 0.154 1.256", "H 1.510 -0.206 3.083", "H -1.461 -1.747 0.577", "H -3.017 -1.909 0.786", "H -0.435 2.818 -2.129", "H -0.780 1.367 1.882", "H -2.243 0.092 0.006", "H -0.752 -0.037 3.440", "H -1.796 -0.318 2.320", "H -0.950 2.689 -4.133", "H 0.306 1.862 -3.696", "H 0.649 -0.392 -3.818", "H 0.865 0.326 -2.455"], "saddle 1": ["O -1.438 -0.235 -1.018", "Si -1.284 1.432 -0.820", "Si -3.277 1.517 -3.180", "O 2.475 -1.566 -1.241", "O 0.381 -1.188 4.528", "P 0.492 -0.859 2.992", "O 1.931 -0.265 2.804", "O 0.250 -2.115 2.225", "O -0.551 0.272 2.725", "O -0.215 1.448 0.495", "O 0.092 -2.159 -0.312", "O 2.382 0.627 0.400", "H -2.048 -0.409 -1.763", "H -2.443 2.122 -0.232", "H -0.541 2.139 -1.880", "H -2.976 1.309 -4.662", "H -4.781 1.264 -3.241", "H -3.326 3.042 -3.195", "H 2.521 -0.116 -0.237", "H 3.165 -2.226 -1.059", "H 0.493 -0.435 5.135", "H 2.155 0.081 1.875", "H 2.502 -1.419 -2.201", "H -0.464 0.764 1.820", "H 0.736 1.228 0.333", "H 0.158 -2.143 0.716", "H -0.519 -1.386 -0.597", "H 1.011 -1.972 -0.685", "H 3.117 1.246 0.273"], "the products' complex": ["O 1.006 -1.562 0.016", "Si 1.338 -1.325 -1.590", "Si -3.025 -2.023 -0.596", "O 2.707 -0.619 1.786", "O -0.864 -0.238 1.262", "P -0.508 1.242 1.635", "O -1.275 2.180 0.654", "O -1.176 1.510 3.043", "O 0.955 1.499 1.743", "O 1.144 0.253 -2.021", "O -1.192 1.650 -1.827", "O 2.363 2.079 -0.553", "H 1.726 -1.332 0.681", "H 0.348 -2.095 -2.364", "H 2.730 -1.761 -1.843", "H -2.293 -1.107 -1.502", "H -2.064 -2.891 0.124", "H -3.826 -1.239 0.375", "H 2.714 -1.078 2.640", "H 2.130 0.171 1.916", "H -0.164 -0.764 0.753", "H -1.243 1.945 -0.357", "H -2.146 1.429 3.076", "H 1.680 0.943 -1.523", "H -3.938 -2.873 -1.402", "H -1.942 1.090 -2.079", "H -0.387 1.091 -1.972", "H 3.301 1.903 -0.378", "H 1.904 1.919 0.306"], "saddle 2": ["O -0.259 -0.527 -1.118", "Si -0.517 1.038 -1.800", "Si 0.166 0.476 -4.068", "O 4.190 -0.196 2.539", "O 1.785 -0.594 3.379", "P 0.615 -0.354 2.383", "O 0.892 -1.301 1.150", "O -0.704 -0.610 3.032", "O 0.771 1.120 1.853", "O -1.051 1.482 0.045", "O -2.614 0.103 1.327", "O -2.649 -1.863 -0.394", "H 0.134 -1.149 -1.750", "H -1.889 1.453 -2.209", "H 0.494 2.124 -1.656", "H 1.586 0.033 -4.260", "H -0.651 -0.560 -4.782", "H 0.034 1.714 -4.904", "H -2.752 -0.711 0.743", "H 4.481 -0.895 1.930", "H 2.731 -0.440 3.026", "H 0.444 -1.012 0.298", "H 4.241 0.623 2.019", "H 0.085 1.355 1.129", "H -1.348 2.406 0.066", "H -2.002 -0.200 2.064", "H -1.783 -1.547 -0.733", "H -1.957 0.770 0.708", "H -2.472 -2.739 -0.016"], "intermediate 1": ["O -0.182 -0.627 -1.035", "Si -0.538 0.869 -1.829", "Si 0.148 0.129 -4.057", "O 4.216 0.061 2.585", "O 1.806 -0.202 3.459", "P 0.638 -0.099 2.438", "O 0.969 -1.128 1.289", "O -0.674 -0.366 3.102", "O 0.721 1.331 1.789", "O -1.068 1.429 -0.070", "O -2.588 0.045 1.361", "O -2.426 -2.062 -0.117", "H 0.253 -1.268 -1.617", "H -1.924 1.178 -2.292", "H 0.432 2.006 -1.835", "H 1.582 -0.276 -4.246", "H -0.633 -0.991 -4.680", "H -0.041 1.287 -4.994", "H -2.664 -0.825 0.835", "H 4.505 -0.730 2.099", "H 2.753 -0.096 3.091", "H 0.518 -0.929 0.409", "H 4.279 0.784 1.939", "H 0.038 1.459 1.031", "H -1.416 2.333 -0.122", "H -1.950 -0.150 2.124", "H -1.638 -1.682 -0.566", "H -2.016 0.674 0.719", "H -3.099 -2.157 -0.809"], "saddle 3": ["O -0.283 -0.434 -1.048", "Si -0.706 1.119 -1.517", "Si 0.338 -0.308 -4.275", "O 4.235 0.029 2.639", "O 1.839 -0.388 3.439", "P 0.671 -0.213 2.440", "O 1.033 -1.097 1.188", "O -0.636 -0.572 3.068", "O 0.721 1.295 1.965", "O -1.178 1.670 0.026", "O -2.621 -0.030 1.553", "O -2.449 -1.959 -0.077", "H 0.070 -0.843 -1.887", "H -1.897 1.204 -2.379", "H 0.414 1.977 -1.940", "H 1.761 -0.479 -4.794", "H -0.349 -1.296 -5.212", "H -0.004 0.968 -5.036", "H -2.665 -0.847 0.913", "H 4.469 -0.558 1.901", "H 2.791 -0.216 3.094", "H 0.543 -0.880 0.340", "H 4.336 0.928 2.284", "H 0.029 1.536 1.292", "H -1.514 2.580 0.080", "H -1.887 -0.265 2.237", "H -1.687 -1.576 -0.567", "H -2.210 0.696 0.999", "H -3.165 -2.039 -0.727"]}, "run_times": ["search by a learned potential (OrbMol-v2) plus a model of solvation (29 atoms): 592 s on 32 vCPUs (AMD EPYC).", "convergence of saddles, with the descents to their ends, by B3LYP-D4 in C-PCM water, in PySCF, 11 runs (29 atoms): 115 to 1,889 s each on 8 vCPUs (AMD EPYC, Intel Xeon).", "relaxation of the lowest candidates by B3LYP-D4 in C-PCM water, in PySCF, 4 runs (20 to 29 atoms): 182 to 711 s each on 8 vCPUs (AMD EPYC, Intel Xeon).", "vibrations by B3LYP-D4 in C-PCM water, in PySCF, 6 runs (29 atoms): 605 to 1,062 s each on 32 vCPUs (AMD EPYC, Intel Xeon).", "def2-TZVPD single points in PySCF, in four functionals in SMD water, and in ωB97M-V also in C-PCM and a vacuum, 9 runs (29 atoms): 492 to 956 s each on 8 vCPUs (AMD EPYC, Intel Xeon).", "search by a learned potential (OrbMol-v2) plus a model of solvation, 4 runs (3 to 9 atoms): 10 to 135 s each on 4 vCPUs (AMD EPYC).", "relaxation of the lowest candidates by B3LYP-D4 in C-PCM water, in PySCF, 4 runs (3 to 9 atoms): 15 to 35 s each on 4 vCPUs (AMD EPYC).", "vibrations by B3LYP-D4 in C-PCM water, in PySCF, 4 runs (3 to 9 atoms): 7 to 72 s each on 4 vCPUs (AMD EPYC).", "search by a learned potential (OrbMol-v2) plus a model of solvation (20 atoms): 636 s on 16 vCPUs (Intel Xeon).", "vibrations by B3LYP-D4 in C-PCM water, in PySCF (20 atoms): 343 s on 16 vCPUs (AMD EPYC).", "def2-TZVPD single points in PySCF, in four functionals in SMD water, and in ωB97M-V also in C-PCM and a vacuum, 5 runs (3 to 20 atoms): 18 to 464 s each on 4 vCPUs (AMD EPYC, Intel Xeon)."]}